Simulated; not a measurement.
{"formula": "Ga2SnO4", "space_group": "Ama2", "property": "relaxed structure and formation energy", "method": {"name": "r²SCAN", "program": "dft", "known_error": "On oxides and halides in our tests, it missed measured formation enthalpies by 0.07 eV per atom and volumes by 1% on average. Its competing phases and elements may have used any of our builds. Put on one zero, their energies agreed within 0.13 meV per atom in nine of ten, but about one magnetic run in fifty ended in another state."}, "notes": ["A learned potential took the relaxation's first steps, and DFT finished it. No distortion of lower symmetry was looked for, except any that an order of spins or orbitals brings, so the crystal may be unstable against one.", "The values with spin–orbit coupling rest on a further run, with no atom moved. All the others leave it out.", "The hull is built from a list of measured and predicted phases of these elements, in the same method. Most of those were relaxed by a learned potential and then loosely by DFT, which in a few left the potential's cell as it was.", "A label such as O1 counts that element's sites, in the structure's order.", "The formation energy is relative to α-Ga, grey Sn and O₂ molecules.", "Our list of phases has no other structure of this formula, so none was compared.", "The gap in r²SCAN is typically 20 to 30% too narrow, by our tests."], "structure": {"cell": {"a": 8.456, "b": 9.568, "c": 5.162}, "sites": [["Ga", "8c", 0.0514, 0.1704, 0], ["Sn", "4b", 0.25, 0.0469, 0.4752], ["O", "4a", 0, 0, 0.1324], ["O", "4b", 0.25, 0.1855, 0.158], ["O", "8c", 0.07, 0.1895, 0.647]], "relaxed_in": "r²SCAN", "before_relaxation": {"source": "a calculated one, made by putting other elements into a structure from the Materials Project or the Crystallography Open Database and relaxing it with the learned potential PET-OMat", "space_group": "Ama2", "cell": {"a": 8.649, "b": 9.588, "c": 5.278}, "sites": [["Ga", "8c", 0.0522, 0.1712, 0], ["Sn", "4b", 0.25, 0.0457, 0.47], ["O", "4a", 0, 0, 0.1357], ["O", "4b", 0.25, 0.188, 0.1545], ["O", "8c", 0.0679, 0.1877, 0.6491]]}}, "values": {"formation_energy_eV_per_atom": -1.822, "energy_above_hull_meV_per_atom": 69, "cohesive_energy_eV_per_atom": 4.72, "band_gap_eV": 3.49, "gap_is_direct": false, "least_direct_gap_eV": 3.52, "density_g_per_cm3": 5.12, "volume_Å3_per_atom": 14.91, "magnetic_order": "none", "formation_energy_with_spin_orbit_eV_per_atom": -1.818, "band_gap_with_spin_orbit_eV": 3.47, "least_direct_gap_with_spin_orbit_eV": 3.52, "dimensions_of_bonding": 3, "is_polar": true, "nearest_neighbours_Å": {"Ga–O": 1.82, "Sn–O": 2.11}, "neighbours": {"Ga": "4 O at 1.82 to 1.87 Å [GaO₄ tetrahedron, angles 97 to 119°]", "Sn": "5 O (1 at 2.11, 2 at 2.23 and 2 at 2.79 Å) [SnO₃ trigonal pyramid]", "O1": "2 Ga at 1.82 Å (136° apart) and 2 Sn at 2.79 Å", "O2": "2 Ga at 1.87 Å (128° apart) and 1 Sn at 2.11 Å", "O3": "2 Ga at 1.84 and 1.85 Å (116° apart) and 1 Sn at 2.23 Å"}, "shortest_distances_of_other_pairs_Å": {"Ga–Ga": 3.12, "Ga–Sn": 3.2}, "lowest_mixture_of_other_formulas": [{"formula": "Ga2O3", "space_group": "C2/m", "share_of_atoms": 0.714, "formation_energy_eV_per_atom": -2.087, "structure_is_from": "the Materials Project"}, {"formula": "SnO2", "space_group": "P4_2/mnm", "share_of_atoms": 0.214, "formation_energy_eV_per_atom": -1.869, "structure_is_from": "the Materials Project"}, {"formula": "Sn", "share_of_atoms": 0.071}], "energy_above_that_mixture_meV_per_atom": 69}, "notes_on_the_results": {"notes": ["Through its 4 O, Ga shares an edge with 1 Sn, and corners with 4 Ga (Ga–O–Ga 116 to 136°) and 3 Sn. Through its 5 O, Sn shares edges with 2 Ga, and corners with 6 Ga and 2 Sn (Sn–O–Sn 101°).", "The relaxed crystal is itself among the listed phases, one built by analogy with a form of PbGa₂O₄.", "No moments survive from a start with parallel spins.", "The band gap is indirect, from the zone-boundary point k = (0, 0.5, 0.5) to Γ. The least direct gap lies at the zone-boundary point k = (0, 0.5, 0.5). Here k is in the reciprocal axes of the conventional cell."]}, "run_times": {"relaxation_and_ground_state": ["The learned potential PET-MAD, first guess at the structure, which DFT may not use (14 atoms): 11 s on 4 vCPUs (Intel Xeon).", "r²SCAN single point, 3 runs (14 atoms): from 7 s (32 k-points) to 22 s (180 k-points) on 4 vCPUs (AMD EPYC), summing to 47 s.", "r²SCAN relaxation (14 atoms, 48 k-points, 5 steps): 17 s on 4 vCPUs (AMD EPYC).", "r²SCAN single point with band energies (14 atoms, 48 k-points, bands at 77 k-points): 8 s on 16 vCPUs (AMD EPYC).", "r²SCAN single point with band energies (14 atoms, 48 k-points, bands at 9 k-points): 8 s on 4 vCPUs (AMD EPYC).", "r²SCAN+SOC single point with band energies (14 atoms, 32 k-points, bands at 10 k-points): 13 s on 16 vCPUs (AMD EPYC).", "Together these used 11 vCPU-minutes."]}}